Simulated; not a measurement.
{"material": "amorphous Si₉₁H₉ at 2.364 g/cm³", "nominal_atomic_percent": {"H": 9.0, "Si": 91.0}, "how_its_cells_were_made": "Learned potentials (NEPs) cooled 6 melts of about 110 atoms (starting temperature 2000 to 2100 K) at 4.4 to 280 K/ps, at the stated density. Of several coolings of each, the amorphous one of lowest energy was annealed by the learned potential PET-MAD. The amorphous ones were 5 from NEP89 and 1 from the NEP fitted to PBEsol. VASP, in r²SCAN+rVV10 without spin, then relaxed each glass's atoms at 0 K. Springs hindered gas molecules from forming while it was hot. The density is an input. So fast a quench leaves far more dangling bonds than a real film has, and the composition may really crystallise or unmix.", "cells": 6, "density": {"method": "It's an input.", "g_per_cm3": 2.36}, "pressure": {"method": "The static pressure at that density, in r²SCAN+rVV10 by our DFT code.", "known_error": "It was within 1.5 GPa of VASP's in 19 films. It depends on the quench, and isn't a prediction of a deposited film's stress.", "gpa": 3.6}, "thermal_conductivity": {"method": "Calculated by the harmonic theory of Allen and Feldman, in r²SCAN+rVV10 without spin, by our plane-wave PAW DFT code. That relaxed each cell's atoms again at its volume, to 0.003 eV/Å, and found its force constants by perturbation theory, at 500 eV and the k-point (¼, ¼, ¼). They were interpolated to 4×4×4 wavevectors. The long-ranged forces of the Born charges are left out in every cell, where the filled and empty levels at that k-point, which may be a defect's, lie within 0.5 eV, and the levels there are smeared by 0.05 eV. A mode's diffusivity sums its couplings to the others by the heat flux, and we gave that sum's delta function a Gaussian's standard deviation of 1.1 meV, which is four spacings of the lower half of the modes. The modes have Bose–Einstein statistics, and the structure is frozen at every temperature. Anharmonicity, the long free paths of sound waves, any electrons' heat and a film's interfaces are left out.", "known_error": "It failed its check, and can read far too low. For 17 films of silicon nitride, silicon and carbon at room temperature, it gave a median 0.7 of the measured value, and 0.4 to 1.0 for eight in ten. It told them apart no better than one constant does. Hydrogenated silicon came out at a third of the measured value, and a bulk diamond-like carbon at under a tenth. Three carbon films read 0.8 to 1.5 at room temperature, and 0.4 to 0.9 at 100 K.", "numerical_tests": "In tests on ten networks' cells, more k-points moved the value at 300 K by 1% or less, and the Born charges' forces by up to 3%. Twice the atoms raised silicon's by 11%. VASP's force constants, with our own sum, agreed within about 1% in one cell.", "cautions": ["Some of these results are doubtful; see the notes after them."], "at_300_k_w_per_m_k": 0.712, "its_standard_error_over_the_cells": 0.01, "by_cell_at_300_k_w_per_m_k": {"1": 0.689, "2": 0.688, "3": 0.76, "4": 0.712, "5": 0.719, "6": 0.706}, "thermal_diffusivity_at_300_k_mm2_per_s": 0.405, "by_temperature_w_per_m_k": {"100 K": 0.428, "150 K": 0.56, "200 K": 0.637, "250 K": 0.683, "300 K": 0.712, "400 K": 0.745, "500 K": 0.762, "600 K": 0.771}, "notes_on_the_results": {"cautions": ["In every cell, halving or doubling the Gaussian changes the value at 100 K by 11 to 15%."]}}, "minimum_thermal_conductivity": {"method": "Cahill and Pohl's formula, for comparison, with the speeds of sound from Voigt's averages of VASP's r²SCAN+rVV10 elastic constants. For those a learned potential proposed how the ions follow a strain.", "known_error": "For 17 films, the value at 300 K was a median 0.75 of the measured one, and 0.55 to 1.5 for eight in ten. It told them apart no better than one constant does.", "longitudinal_and_transverse_speeds_km_per_s": [7.71, 4.32], "at_300_k_w_per_m_k": 1.1, "at_high_temperature_w_per_m_k": 1.3}, "thermodynamics": {"method": "Our harmonic sums over the same r²SCAN+rVV10 modes of our DFT code, at constant volume.", "known_error": "They weren't checked against measurements. They leave out anharmonicity, expansion, the glass transition and the configurational entropy.", "heat_capacity_j_per_g_k": {"100 K": 0.3, "150 K": 0.464, "200 K": 0.591, "250 K": 0.681, "300 K": 0.744, "400 K": 0.82, "500 K": 0.863, "600 K": 0.889}, "vibrational_entropy_at_300_k_j_per_k_and_mole_of_atoms": 19.4, "zero_point_energy_mev_per_atom": 72.5}, "vibrations": {"method": "Our sums over the same harmonic r²SCAN+rVV10 modes and Allen–Feldman diffusivities of our DFT code, with the cells pooled. A participation ratio is 1 where all atoms share a mode's energy equally.", "known_error": "They weren't checked against measurements. In four cells of various glasses, VASP's wavenumbers agreed within about 5 cm⁻¹ (root mean square). So small a cell describes the lowest band poorly, and overstates a localised mode's participation ratio.", "columns": ["per cent of the modes", "their mean diffusivity in mm²/s", "per cent of the conductivity at 300 K", "their mean participation ratio at Γ"], "by_wavenumber_per_cm": {"0 to 100": [5.1, 1.201, 19.7, 0.47], "100 to 200": [26.8, 0.517, 43.0, 0.53], "200 to 300": [9.1, 0.621, 16.1, 0.42], "300 to 400": [14.3, 0.339, 12.5, 0.44], "400 to 500": [24.1, 0.136, 7.3, 0.37], "500 to 600": [13.2, 0.05, 1.3, 0.18], "600 to 700": [3.2, 0.009, 0.0, 0.02], "700 to 800": [0.7, 0.004, 0.0, 0.02], "800 to 900": [0.3, 0.0, 0.0, 0.02], "900 to 1000": [0.1, 0.0, 0.0, 0.02], "1000 to 1100": [0.1, 0.0, 0.0, 0.01], "1100 to 1200": [0.1, 0.0, 0.0, 0.01], "1400 to 1500": [0.1, 0.0, 0.0, 0.01], "1700 to 1800": [0.1, 0.0, 0.0, 0.01], "1900 to 2000": [0.2, 0.0, 0.0, 0.01], "2000 to 2100": [1.2, 0.002, 0.0, 0.01], "2100 to 2200": [1.4, 0.001, 0.0, 0.01], "2200 to 2300": [0.1, 0.001, 0.0, 0.01]}}, "run_times": ["r²SCAN+rVV10 relaxation, perturbation theory and Allen–Feldman sums in our DFT code, 6 runs (108 to 110 atoms): 1,544 to 1,705 s each on 16 vCPUs (AMD EPYC)."]}